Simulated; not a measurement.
{"formula": "Sr5P8", "space_group": "C2/m", "property": "point defect", "of": {"defect": "interstitial H"}, "method": {"name": "HSE06 supercell at one k-point, with the atoms held where r²SCAN+rVV10 left them after a search in PBEsol, and corrected for its size", "program": "VASP 6.6.1, with our DFT code for the band gap and the permittivities, and pydefect 0.10.1 for the correction", "known_error": "Hydrogen's levels were 0.09 eV from measured ones on average in eight semiconductors."}, "notes": ["Charges from +1 to −1 were calculated, in a supercell of 52 atoms whose images lie 11.4 Å apart. There, at one mean-value k-point, away from Γ, VASP relaxed twelve defect structures with PBEsol, and then, with r²SCAN+rVV10, the best at each charge that the defect held. A relaxation stops, often at its first step in the second functional, once it is predicted to gain under 4 meV more in the first or 8 meV in the second, and that gain is counted. One that runs out of steps may have up to 50 meV left. The size correction (after Kumagai and Oba) uses a static permittivity of 14 to 23 by axis.", "Only its likeliest places were calculated, so a lower one may have been missed. Only the nearest neighbours are listed, so longer bonds may be left out.", "The remaining notes are on the crystal's structure and ground state.", "The gap in r²SCAN+rVV10 is typically 20 to 30% too narrow, by our tests."], "values": {"host_band_gap_eV": 1.87, "stable_charges": [1, -1], "transition_levels": [{"charges": "+1/-1", "above_valence_band_eV": 1.24, "below_conduction_band_eV": 0.63}]}, "structure": {"cell": {"a": 7.219, "b": 12.406, "c": 7.826, "beta": 108.19}, "sites": [["Sr", "2a", 0, 0, 0], ["Sr", "4g", 0, 0.3234, 0], ["Sr", "4h", 0, 0.1651, 0.5], ["P", "4i", 0.2891, 0, 0.7391], ["P", "4i", 0.4481, 0, 0.3393], ["P", "8j", 0.2245, 0.3527, 0.7352]], "relaxed_in": "r²SCAN+rVV10", "starting_structure": "a calculated one, made by putting other elements into a structure from the Materials Project or the Crystallography Open Database and relaxing it with the learned potential PET-OMat"}, "ground_state": {"method": "r²SCAN+rVV10", "program": "our DFT code", "energy_above_hull_meV_per_atom": 5, "magnetic_order": "none"}, "notes_on_the_results": {"notes": ["VASP then ran HSE06 on four of the defect's structures and on the perfect cell, with the atoms held. Those are the states that were stable in r²SCAN or might become so, and the hybrid hasn't tested any other charge. The valence-band top is the perfect cell's highest level, moved by r²SCAN's step from its k-point to the true top, and the gap of 1.9 eV is HSE06's by our DFT code.", "As the Fermi level rises through the gap, the defect's charge goes from +1 to −1. (+1/−1) lies 1.24 eV above the valence-band top and 0.63 eV below the conduction-band bottom. It takes more than one electron at once (negative U), and there the charge 0 lies 0.60 eV higher.", "Counting from the valence-band top, the study from r²SCAN+rVV10's energies, in the same gap, has (+1/−1) at 1.19 eV.", "At a charge of +1, it has 1 P at 1.42 Å. At a charge of −1, it has 4 Sr at 2.37 to 2.56 Å."]}, "run_times": {"this_property": ["Our DFT code, r²SCAN single point, 2 runs (13 atoms): 5 s (30 k-points) and 23 s (120 k-points) on 4 vCPUs (AMD EPYC).", "Our DFT code, r²SCAN single point with band energies, 2 runs (13 atoms, 30 k-points): 6 s (bands at 46 k-points) and 10 s (bands at 78 k-points) on 16 vCPUs (AMD EPYC).", "Our DFT code, r²SCAN single point with band energies, 2 runs (13 atoms, 30 k-points): 13 s (bands at 10 k-points) and 14 s (bands at 30 k-points) on 4 vCPUs (AMD EPYC).", "Our DFT code, HSE06 single point with band energies (13 atoms, 48 k-points, bands at 6 k-points): 2.8 min on 16 vCPUs (AMD EPYC).", "Our DFT code, r²SCAN single point with band energies (13 atoms, 63 k-points, bands at 4 k-points): 12 s on 4 vCPUs (Intel Xeon).", "Our DFT code, r²SCAN DFPT Γ-point phonons, permittivity and Born charges with their ground state (13 atoms, 84 k-points, further k-points of its own for the field's response): 74 s on 16 vCPUs (AMD EPYC).", "pydefect, finite-size charge corrections, 18 runs: 2 to 3 s each on 4 vCPUs, summing to 38 s.", "Its runs, timed or not, include those on the perfect crystal, and the semilocal search for the defect's structures."]}}